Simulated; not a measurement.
{"material": "amorphous Si₅₁N₃₆H₁₃ at 2.370 g/cm³", "family": "covalent amorphous films", "design": {"base": "Si", "second": "N", "second_percent": 36, "third": "H", "third_percent": 13, "fourth": null, "fourth_percent": 0, "packing": 89}, "nominal_atomic_percent": {"H": 13.0, "N": 36.0, "Si": 51.0}, "method": "One cell of this glass, which learned potentials quenched from the melt and DFT then relaxed. One cell's values scatter about the glass's. Springs hindered gas molecules from forming while it was hot, and where there is Si they also hinder any O from bonding to C or H. The density is an input. So fast a quench leaves far more dangling bonds than a real film has, and the composition may really crystallise or unmix. VASP then calculated the cells in r²SCAN+rVV10 at one k-point, without spin. A cell counts as relaxed if no force is over 0.15 eV/Å. A learned potential proposes how the ions follow a strain or a field, and directions in which it slides are pinned. That can leave one cell's modulus a fifth too high. The moduli are Voigt's averages, an upper bound. Neighbours are counted within 0.4 Å of the sum of their covalent radii but not across four-membered rings, and their means are over the atoms other than hydrogen. The mean bond length averages each kind of bond's median, and leaves out bonds to hydrogen. The formation energy is from the elements' crystals and molecules, whose runs had their own cutoff and k-meshes, with no correction. The electrons' responses are plain r²SCAN's. The spectrum is of independent electrons on a finer mesh, with the empty bands raised by HSE06's shift. The index is at 633 nm, from ε∞ in a finite field, with that spectrum's dispersion. A defect's absorption can pull a cell's index below √ε∞.", "check_against_measurements": {"summary": "Against measurements on deposited films, at their measured densities, this method's mean error, and its root-mean-square error in a change, were: Young's modulus 15% high and 31% (9 cases, and 4 with no value); index 31% high and 76% (10 cases, and 7 with no value); dielectric constant κ 4% low and 23% (13 cases, and 1 with no value). Over amorphous materials of all sorts, they were 1% high and 2% for 50 bond lengths, and 1% high and 13% for 53 coordination numbers. The index did no better than predicting no change. No formation energy or thermal conductivity was compared.", "properties": {"Young's modulus": {"bar": "missed, with an error in a change of 31%, against a bar of 22% and 143% for predicting no change", "least_change_taken_as_resolved": "37%"}, "dielectric constant κ": {"bar": "missed, with an error in a change of 23%, against a bar of 15% and 40% for predicting no change", "least_change_taken_as_resolved": "27%"}, "mean bond length": {"bar": "missed, with an error in a change of 2.7% among films, against a bar of 2% and 22% for predicting no change", "least_change_taken_as_resolved": "4%"}, "mean coordination number": {"bar": "missed, with an error in a change of 13% (15% among films), against a bar of 10% and 69% for predicting no change", "least_change_taken_as_resolved": "17%"}}, "failed": {"refractive index": "an error in a change of 76%, against a bar of 3.5% and 18% for predicting no change"}}, "atoms_in_the_cell": {"H": 14, "N": 40, "Si": 56}, "density_g_per_cm3": 2.37, "youngs_modulus_gpa": 139.534, "mean_coordination": 3.542, "mean_bond_length_angstrom": 1.918, "formation_energy_ev_per_atom": -0.608, "pressure_gpa": -3.614, "bulk_modulus_gpa": 80.562, "shear_modulus_gpa": 57.595, "hse06_gap_between_levels_at_gamma_ev": 0.897, "failures": ["It gave no response to a field. Its ε∞ was very uneven or far too large, as a level in the gap can make it, and is left out."], "structure_from_the_learned_potential": {"cubic_cell_side_angstrom": 11.458, "positions_angstrom": {"H": [[10.78, 5.03, 5.627], [8.031, 4.815, 4.634], [5.433, 9.258, 11.025], [7.14, 11.176, 0.605], [5.345, 4.131, 11.173], [6.77, 0.111, 8.812], [3.45, 3.946, 7.853], [10.992, 6.234, 1.99], [11.311, 10.684, 3.638], [1.865, 7.598, 10.72], [1.275, 11.016, 8.776], [3.424, 9.658, 9.782], [2.582, 8.951, 6.748], [10.242, 7.228, 4.204]], "N": [[9.187, 5.414, 9.206], [3.071, 3.731, 10.372], [0.129, 5.734, 10.863], [9.693, 7.712, 6.71], [2.126, 5.933, 8.753], [8.526, 6.704, 1.912], [7.657, 2.132, 2.927], [8.862, 0.266, 6.751], [0.901, 11.423, 1.659], [5.437, 9.185, 4.367], [9.813, 1.751, 4.587], [5.669, 7.056, 2.673], [7.629, 7.488, 4.552], [7.232, 5.054, 7.132], [7.301, 2.566, 5.682], [7.749, 2.248, 0.194], [1.163, 1.296, 10.722], [7.155, 5.969, 10.966], [6.987, 0.017, 4.801], [5.392, 7.202, 6.494], [10.375, 0.677, 9.099], [10.298, 3.106, 10.217], [9.326, 4.513, 0.523], [10.502, 9.061, 1.804], [9.243, 9.65, 8.689], [5.1, 5.596, 9.014], [7.744, 8.964, 1.881], [10.247, 1.913, 1.433], [8.963, 11.284, 2.561], [11.281, 10.083, 10.775], [7.036, 3.494, 9.386], [6.715, 4.549, 1.8], [7.384, 7.425, 8.572], [11.437, 7.875, 8.933], [7.577, 0.568, 9.237], [9.274, 7.904, 10.85], [7.383, 9.309, 6.542], [9.314, 9.627, 4.664], [9.214, 2.915, 7.585], [3.86, 5.467, 1.388]], "Si": [[0.396, 9.869, 0.969], [10.034, 10.114, 3.181], [6.386, 8.281, 5.529], [4.664, 2.083, 1.368], [11.397, 7.759, 7.175], [6.929, 1.899, 10.142], [1.856, 6.158, 7.03], [2.582, 6.655, 1.814], [8.215, 4.184, 8.283], [3.333, 3.913, 0.697], [4.476, 8.233, 3.247], [4.168, 10.04, 11.018], [0.553, 5.617, 1.126], [5.851, 10.74, 3.708], [7.326, 7.551, 2.837], [3.503, 2.574, 5.033], [9.257, 1.473, 2.896], [0.7, 2.574, 7.107], [1.553, 11.272, 5.143], [2.928, 9.144, 1.461], [2.701, 1.372, 6.999], [10.336, 8.909, 9.849], [0.494, 1.524, 0.971], [7.952, 5.415, 0.976], [9.112, 8.17, 1.13], [6.148, 4.794, 10.164], [4.673, 0.939, 10.805], [6.195, 6.33, 7.782], [0.711, 4.526, 5.848], [0.346, 0.029, 9.824], [8.251, 6.755, 9.907], [1.045, 6.775, 9.815], [1.446, 9.009, 5.776], [6.691, 1.667, 4.335], [3.462, 4.837, 9.029], [8.409, 8.498, 7.672], [4.3, 1.064, 3.424], [6.822, 2.797, 1.58], [1.472, 3.231, 4.078], [0.04, 1.626, 5.061], [8.193, 10.586, 5.638], [8.996, 11.368, 8.46], [2.692, 1.988, 9.969], [2.262, 11.093, 2.818], [3.923, 6.356, 5.817], [8.828, 1.919, 6.159], [1.349, 3.519, 1.773], [7.005, 4.293, 5.571], [5.285, 5.368, 2.426], [7.449, 10.647, 1.954], [4.832, 4.504, 4.661], [9.385, 2.807, 0.235], [10.181, 4.811, 10.48], [10.492, 2.356, 8.686], [2.532, 7.366, 4.205], [9.258, 7.934, 5.033]]}}, "structure_relaxed_by_dft": {"cubic_cell_side_angstrom": 11.458, "positions_angstrom": {"H": [[10.782, 5.1, 5.529], [8.07, 4.834, 4.663], [5.477, 9.272, 11.0], [7.127, 11.166, 0.61], [5.341, 4.089, 11.19], [6.825, 11.372, 9.068], [3.433, 3.944, 7.834], [10.957, 6.204, 2.006], [11.302, 10.679, 3.625], [1.844, 7.611, 10.755], [1.304, 10.957, 8.76], [3.461, 9.679, 9.784], [2.587, 8.988, 6.755], [10.257, 7.222, 4.171]], "N": [[9.173, 5.403, 9.212], [3.068, 3.712, 10.364], [0.119, 5.728, 10.869], [9.709, 7.717, 6.704], [2.115, 5.932, 8.767], [8.502, 6.7, 1.904], [7.648, 2.133, 2.925], [8.867, 0.264, 6.747], [0.86, 11.432, 1.629], [5.451, 9.189, 4.383], [9.8, 1.752, 4.577], [5.646, 7.055, 2.694], [7.636, 7.483, 4.55], [7.217, 5.046, 7.147], [7.3, 2.571, 5.682], [7.723, 2.255, 0.195], [1.176, 1.279, 10.686], [7.144, 5.954, 10.965], [7.003, 0.006, 4.811], [5.4, 7.198, 6.489], [10.415, 0.676, 9.042], [10.29, 3.093, 10.212], [9.308, 4.504, 0.514], [10.486, 9.068, 1.792], [9.242, 9.645, 8.682], [5.096, 5.581, 9.01], [7.743, 8.961, 1.895], [10.234, 1.906, 1.413], [8.954, 11.285, 2.552], [11.253, 10.093, 10.76], [7.022, 3.474, 9.38], [6.694, 4.543, 1.807], [7.387, 7.419, 8.568], [11.417, 7.864, 8.941], [7.607, 0.534, 9.281], [9.26, 7.898, 10.851], [7.396, 9.302, 6.538], [9.309, 9.615, 4.653], [9.19, 2.9, 7.598], [3.85, 5.439, 1.39]], "Si": [[0.396, 9.868, 0.954], [10.022, 10.114, 3.169], [6.4, 8.275, 5.527], [4.648, 2.067, 1.386], [11.421, 7.775, 7.179], [6.922, 1.885, 10.139], [1.879, 6.205, 7.037], [2.572, 6.678, 1.752], [8.202, 4.171, 8.29], [3.33, 3.891, 0.702], [4.468, 8.282, 3.235], [4.201, 10.049, 11.031], [0.532, 5.601, 1.138], [5.87, 10.731, 3.715], [7.306, 7.55, 2.84], [3.522, 2.613, 5.048], [9.25, 1.474, 2.881], [0.668, 2.717, 7.079], [1.54, 11.314, 5.145], [3.008, 9.158, 1.493], [2.643, 1.487, 7.012], [10.32, 8.908, 9.85], [0.48, 1.532, 0.941], [7.935, 5.405, 0.982], [9.103, 8.163, 1.135], [6.131, 4.772, 10.175], [4.683, 0.932, 10.821], [6.191, 6.332, 7.787], [0.729, 4.646, 5.761], [0.364, 0.003, 9.788], [8.241, 6.747, 9.912], [1.04, 6.781, 9.831], [1.468, 9.025, 5.747], [6.713, 1.656, 4.343], [3.452, 4.826, 9.023], [8.418, 8.489, 7.662], [4.409, 1.101, 3.496], [6.8, 2.79, 1.586], [1.461, 3.216, 4.086], [0.017, 1.628, 5.093], [8.209, 10.577, 5.635], [9.009, 11.364, 8.452], [2.714, 1.967, 9.959], [2.247, 11.115, 2.764], [3.911, 6.367, 5.834], [8.829, 1.917, 6.159], [1.348, 3.503, 1.769], [7.026, 4.304, 5.577], [5.27, 5.372, 2.437], [7.438, 10.643, 1.958], [4.843, 4.532, 4.673], [9.366, 2.8, 0.227], [10.173, 4.8, 10.479], [10.504, 2.367, 8.669], [2.536, 7.35, 4.2], [9.271, 7.918, 5.022]]}}, "run_times": ["melt and quenches on learned NEPs in LAMMPS, and an anneal on PET-MAD-S 1.6, 6 runs (110 to 111 atoms): 6,051 to 6,250 s each on 4 vCPUs (AMD EPYC).", "r²SCAN+rVV10 relaxation in VASP, 6 runs (110 to 111 atoms): 471 to 884 s each on 16 vCPUs (AMD EPYC).", "r²SCAN response to a field in VASP, 4 runs (110 to 111 atoms): 1,207 to 2,341 s each on 16 vCPUs (AMD EPYC).", "r²SCAN response to a field in VASP (again, by damped steps, as the Born charges had missed their sum rule), 2 runs (110 to 111 atoms): 1,785 to 3,647 s each on 16 vCPUs (AMD EPYC, Intel Xeon).", "r²SCAN+rVV10 force constants in VASP, 4 runs (110 to 111 atoms): 450 to 1,320 s each on 16 vCPUs (AMD EPYC, Intel Xeon).", "r²SCAN+rVV10 elastic constants in VASP, 6 runs (110 to 111 atoms): 716 to 1,687 s each on 16 vCPUs (AMD EPYC, Intel Xeon).", "HSE06 levels in VASP, 4 runs (110 to 111 atoms): 104 to 165 s each on 16 vCPUs (AMD EPYC).", "r²SCAN optical spectrum in VASP, 4 runs (110 to 111 atoms): 524 to 802 s each on 16 vCPUs (AMD EPYC)."]}